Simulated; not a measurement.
{"step": "AlH(CH3)2I* → AlH(CH3)2* + I*", "face": "η₂-CuAl(001)", "about": "Part of a network of reactions for the thermal atomic layer deposition of CuAl on itself. The slab was cut from the crystal at rev-vdW-DF2's lattice (a = 12.064, b = 4.085, c = 6.914 Å), and is 11.3 Å thick, with its lowest 70% of atoms held and Al and Cu outermost. That cell is monoclinic, with β = 124.9°. In rev-vdW-DF2 it had the lowest surface energy of 43 endings of 6 low-index faces that aren't polar, each in its smallest cell, at chemical potentials midway between those of the film's equilibria with its two neighbouring solids. In rev-vdW-DF2's tests of this slab with Cl, CO and an adatom, a finer k-mesh than the energies' moved an energy of adsorption by up to 0.02 eV (1.6%), a wider cell (where the site was the same) by 0.01 eV (1.1%), and more held layers by 0.05 eV (3.6%), where the percentages are of those energies' mean size. The film is taken to be this form of the crystal, though it may grow in another, or be amorphous.", "method": "Plane-wave PAW DFT in our DFT code. rev-vdW-DF2 made the structures and vibrations, from starts that learned potentials proposed, and r²SCAN+rVV10, optB88-vdW and RPBE are single points on those structures. optB88-vdW is close kin to rev-vdW-DF2, so their agreement shows little, and RPBE has no dispersion, so it binds large fragments too weakly. A star marks what is adsorbed. Each fragment is alone in its cell on a clean face, where a film that grows is crowded and rough. Energies are electronic, with no zero-point energy unless they say so. The slab is Al60Cu55, with its lowest 80 atoms held, in a cell of 1.23 nm² by 30 Å, with a dipole correction. Its k-mesh is 2×2 shifted for structures and 3×3 shifted for energies, which are extrapolated from a Gaussian smearing of 0.2 eV. Each energy had a search for lower electronic states. rev-vdW-DF2's also tested for a magnet, and the other methods have spin only where it found one. Wavenumbers are with the slab held still, so by the reduced mass the stretch of a bond to one of its atoms is too low, by up to about half where that atom is much the lighter. Reactants and products are each at their lowest found, and apart, from runs that aren't among those timed here. For a metal complex that any cycle doses, a whole silane, H2, O2, O3 and N2O, that is only among the forms in which it lands from the gas. Atoms count as bonded within 1.22 times the sum of their covalent radii plus 0.1 Å, and hollows of different stacking aren't told apart.", "search": "The learned potential PET-MAD began 18 scans and 40 guesses with the bonds half made, and refined the lowest, which it also tried at 24 other places. Another learned potential climbed from 32 copies of the lowest tops. DFT tried 4 of the lowest paths, and a lower one may exist. Moves between sites and conformers are taken to be faster than the step. One calculator jumped between all these structures, which is the likely cause of any warning on its trajectory's energy.", "known_errors": ["Against 15 barriers of small molecules on Ru, Rh, Ir and NiAl, derived from measurements (three are those of functionals that match molecular beams, one of them RPBE), the mean absolute error was 0.41 eV (46% of the mean size) in rev-vdW-DF2, 0.50 (55%) in r²SCAN+rVV10, 0.35 (39%) in optB88-vdW and 0.16 (18%) in RPBE. On average rev-vdW-DF2 put the 7 from the gas 0.56 eV (77%) too low, the 5 splittings on the surface 0.29 eV (31%) too low and the 3 recombinations 0.28 eV (22%) too high. In rev-vdW-DF2, 29 differences between them of over 0.2 eV (0.87 on average) were 58% off, and 86% had the right sign. So rev-vdW-DF2 missed our pass mark (0.2 eV and 25%, with differences under 50% off and 85% right in sign). RPBE met it. Trends between faces are barely tested. No measured case had a halogen, a precursor or a large ligand, or was on Mo or a silicide.", "In all 26 whole reactions that were checked against tabulated enthalpies (of metal halides, carbonyls and RuO₄), all four methods put the way from the gaseous precursor to the film too far uphill, by a mean 1.6 to 1.9 eV a molecule (47% to 57% of the mean size). Their spread doesn't show this error, and how it's shared among the steps is unknown.", "A random 162 steps were searched again on PET-MAD alone, about three times as hard and from another seed. In rev-vdW-DF2 its top was over 0.1 eV lower (about 14% of a typical barrier) in 24, and that much higher in 11. Only 10 of the lower ones were converged saddles that lead to the products, and those were at most 0.5 eV lower.", "As a test of the program alone, VASP made r²SCAN+rVV10 single points on the same structures for 1099 steps of smaller fragments without spin. Its barriers differed from our DFT code's by a mean 0.004 eV (0.6% of their mean size), and by at most 0.03."], "outcome": "The top is a saddle that was converged on DFT's forces, with a negative curvature along its mode. DFT relaxations from its two sides gave the structures before and after it. Those could stop at 0.05 eV/Å, so either may be a shelf and no true minimum.", "top_above_the_reactants_eV": {"rev-vdW-DF2": 0.37, "r²SCAN+rVV10": 0.36, "optB88-vdW": 0.4, "RPBE": 0.47, "range": "0.11 eV, 27% of their mean size (0.04 eV without RPBE)"}, "reaction_energy_eV": {"rev-vdW-DF2": -0.24, "r²SCAN+rVV10": -0.34, "optB88-vdW": -0.14, "RPBE": -0.06, "range": "0.28 eV, 144% of their mean size (0.20 eV without RPBE)", "signs": "agree"}, "rates": {"about": "By transition-state theory, at kT/h over the highest in free energy of the top and the two sides, with no tunnelling, diffusion or count of equivalent paths. Where two fragments meet, a constant is per site, and is to be multiplied by both coverages. The adsorbate's atoms vibrate harmonically on a rigid slab, with imaginary modes and those under 50 cm⁻¹ raised to that, which understates the entropy of what is loosely bound.", "°C": [200, 300, 400], "forward": {"rev-vdW-DF2_zero_point_change_to_the_top_eV": 0.01, "rev-vdW-DF2_prefactor_over_the_top_at_300_°C_per_s": "1.5e+12", "log10_rate_constant_per_s": {"rev-vdW-DF2": [8.2, 8.9, 9.4], "r²SCAN+rVV10": [8.3, 8.9, 9.4], "optB88-vdW": [7.8, 8.6, 9.1], "RPBE": [7.1, 8.0, 8.6], "range": [1.2, 0.9, 0.8], "range_without_RPBE": [0.5, 0.3, 0.3]}}, "backward": {"rev-vdW-DF2_zero_point_change_to_the_top_eV": 0.0, "rev-vdW-DF2_prefactor_over_the_top_at_300_°C_per_s": "9.3e+12", "log10_rate_constant_per_s": {"rev-vdW-DF2": [6.5, 7.7, 8.5], "r²SCAN+rVV10": [5.5, 6.8, 7.7], "optB88-vdW": [7.2, 8.2, 8.9], "RPBE": [7.3, 8.3, 9.0], "range": [1.8, 1.5, 1.3], "range_without_RPBE": [1.7, 1.4, 1.2]}}}, "in_rev-vdW-DF2": {"apart": {"AlH(CH3)2I*": "H to 1 Al; I to 1 Al", "AlH(CH3)2*": "Al to 3 Al and 2 Cu; C to 1 Al; H to 1 Al", "I*": "I to 2 Al"}, "along_the_path": {"before": {"eV_against_the_top_on_the_structures_mesh": -0.33, "parting_Al1–I11_Å": 2.73, "bonded": "H to 1 Al; I to 1 Al"}, "top": {"eV_against_the_top_on_the_structures_mesh": 0.0, "parting_Al1–I11_Å": 3.03, "bonded": "Al to 1 Al and 1 Cu; H to 1 Al; I to 1 Al"}, "after": {"eV_against_the_top_on_the_structures_mesh": -0.22, "parting_Al1–I11_Å": 4.23, "bonded": "Al to 2 Al and 1 Cu; H to 1 Al; I to 1 Al"}}, "at_the_top": {"bonds_to_the_slab_Å": {"Al1–Al(s)": [2.87], "Al1–Cu(s)": [2.92], "H10–Al(s)": [1.68], "I11–Al(s)": [2.68]}, "own_bonds_Å": {"Al1–C2": 1.97, "Al1–C6": 1.99, "Al1–H10": 1.75, "Al1–I11": 3.03}, "bader_charge_e": -0.89, "bader_charges_e": {"Al1": 2.13, "C2": -0.71, "C6": -0.68, "I11": -0.7}, "work_function_eV": {"clean": 4.09, "with_it": 4.43}, "d_band_centre_of_the_bonded_atoms_when_clean_eV": -3.45, "largest_move_of_a_slab_atom_Å": 0.25, "wavenumbers_cm-1": "61i 21 40 49 55 91 108 121 133 151 192 248 538 565 591 614 647 666 713 1077 1155 1176 1372 1381 1398 1400 1588 2896 2927 2970 2992 2997 3005", "structure_Å": "Al1 0.00 0.00 2.57; C2 -0.75 1.32 3.82; H3 -1.47 2.00 3.33; H4 0.03 1.92 4.30; H5 -1.30 0.80 4.63; C6 1.81 -0.68 3.03; H7 2.58 0.11 2.94; H8 2.17 -1.56 2.48; H9 1.73 -0.96 4.09; H10 -1.45 -0.21 1.60; I11 -0.95 -2.86 2.86; Al(s) -1.28 0.34 0.03; Cu(s) 1.22 0.58 -0.02; Al(s) -1.08 -3.32 0.23"}}, "run_times": ["a search for a fragment's poses with the learned potential PET-MAD (126 atoms): 862 s on 16 vCPUs (AMD EPYC).", "a search for a step's saddles with the learned potential PET-MAD (126 atoms): 1,222 s on 16 vCPUs (AMD EPYC).", "rev-vdW-DF2 search for a saddle and its ends in our DFT code, with the learned potential PET-MAD choosing the steps, 2 runs (126 atoms): 1,074 to 1,133 s each on 16 vCPUs (AMD EPYC, Intel Xeon).", "rev-vdW-DF2 relaxation of a slab in our DFT code (115 atoms): 109 s on 16 vCPUs (Intel Xeon).", "rev-vdW-DF2 single point on a slab in our DFT code, with a search for lower electronic states, 3 runs (115 to 126 atoms): 36 to 521 s each on 16 vCPUs (AMD EPYC).", "r²SCAN+rVV10 single point on a slab in our DFT code, with a search for lower electronic states, 2 runs (115 to 126 atoms): 228 to 336 s each on 16 vCPUs (AMD EPYC).", "optB88-vdW single point on a slab in our DFT code, with a search for lower electronic states, 2 runs (115 to 126 atoms): 71 to 135 s each on 16 vCPUs (AMD EPYC, Intel Xeon).", "RPBE single point on a slab in our DFT code, with a search for lower electronic states, 2 runs (115 to 126 atoms): 64 to 85 s each on 16 vCPUs (AMD EPYC).", "searches for saddles and their ends with a learned potential, and not DFT (126 atoms): 33 s on one shared H100.", "rev-vdW-DF2 force constants of an adsorbate by finite differences in our DFT code, 2 runs (126 atoms): 1,221 to 1,378 s each on 16 vCPUs (Intel Xeon)."]}